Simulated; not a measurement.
{"formula": "ScCrMn", "space_group": "I2_12_12_1", "property": "orbital make-up of the electronic states", "method": {"name": "r²SCAN, with Löwdin's projections of the states", "program": "our DFT code", "known_error": "In our tests on 61 crystals, our DFT code and VASP agreed within 0.05 eV on a centre and 1 point on a share nine times in ten, but another choice of orbitals often changes a share by 10 to 60% of itself, and typically moves a centre by 0.1 eV, or by 0.3 for an early metal's d and 0.7 for a metal's p."}, "notes": ["Our DFT code projects the states on free atoms' orbitals, made orthogonal by Löwdin's method, and our own script averages over energy, so counts and shares are approximate.", "A shell's centre is the mean energy of the middle 80% of its filled states, over all its element's atoms, and its marks are the means around their 10% and 90% points. Its count includes its share of the bonds, so a formally empty shell has one too.", "Energies are from the Fermi level, and states are counted down to −12 eV, or −17 for Sc 3d and Cr 3d. A shell may have gaps between its marks, so its centre is a mean and needn't be a level. Weight in a distant band can pull a mark far out, and the centre too.", "Densities of states are of both spins, and are converged to about 5%, except beside narrow peaks and in dips. Those at the Fermi level are averaged over about 0.1 eV, so beside a steep edge they take in its tail.", "The rest of the states lies in shells that aren't named, such as most elements' outer s, or in no orbital, as between the atoms. Most metals' empty p shells aren't projected on, so their neighbours' counts and shares take in part of that weight.", "The d shell of Sc is wide enough to take in part of the neighbours' states, so its weight in the filled states and at the Fermi level can be too high.", "The remaining notes are on the crystal's structure and ground state.", "r²SCAN puts the magnetic metals Cr, Fe and Co too low in energy beside many of their compounds, so one that has been made can seem unstable, most of all where that element is among its competing phases.", "r²SCAN can give a metal moments that are too large, or that the real one lacks, and can choose the wrong order.", "r²SCAN's large moments on Cr or Mn made several metals' volumes over 5% too large in our tests."], "caution": "The crystal's structure or ground state is in some doubt; see the notes after the results.", "structure": {"cell": {"a": 5.162, "b": 5.402, "c": 7.743}, "sites": [["Sc", "4c", 0, 0.25, 0.1264], ["Cr", "4a", 0.4771, 0, 0.25], ["Mn", "4b", 0.25, 0.7864, 0]], "relaxed_in": "r²SCAN", "starting_structure": "a calculated one from the Alexandria database"}, "values": {"filled_shells": {"Sc 3d": {"electrons_per_atom": 1.9, "centre_eV": -1.46, "lower_mark_eV": -3.6, "upper_mark_eV": -0.2}, "Cr 3d": {"electrons_per_atom": 5.0, "centre_eV": -2.11, "lower_mark_eV": -3.3, "upper_mark_eV": -1.0}, "Mn 3d": {"electrons_per_atom": 5.6, "centre_eV": -3.2, "lower_mark_eV": -3.8, "upper_mark_eV": -1.2}}, "states_at_the_fermi_level_per_eV_per_atom": 0.43, "mean_states_per_eV_per_atom_in_ranges_from_the_fermi_level": {"−1.5 to 0 eV": 0.78, "−0.3 to 0 eV": 0.73, "0 to 0.3 eV": 0.82, "0 to 1.5 eV": 1.14}, "shares_at_the_fermi_level_percent": {"Sc 3d": 44, "Mn 3d": 18, "Cr 3d": 17, "the rest": 21}, "states_at_the_fermi_level_per_eV_per_atom_of_its_element": {"Sc 3d": 0.57, "Cr 3d": 0.22, "Mn 3d": 0.23}}, "ground_state": {"method": "r²SCAN", "program": "our DFT code", "energy_above_hull_meV_per_atom": 51, "magnetic_order": "antiferromagnetic"}, "notes_on_the_results": {"notes": ["Within 1.5 eV of the Fermi level the density of states, per eV and atom and averaged over about 0.1 eV, is highest (1.65) at +0.95 eV. Within 1.5 eV of the Fermi level it is lowest (0.41) at −1.25 eV.", "The remaining notes are on the crystal's structure and ground state.", "The crystal's relaxation began in space group Imma with 6 atoms in the primitive cell, and didn't keep that symmetry.", "Another structure of this formula, one from the Materials Project in space group Amm2, lies 7 meV per atom below the crystal."]}, "run_times": {"this_property": ["Our DFT code, r²SCAN single point with density of states (12 atoms, 245 k-points, 1,404-point k-mesh for the density of states, spin-polarised): 74 s on 16 vCPUs (AMD EPYC)."]}}